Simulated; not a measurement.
{"formula": "Ce2Fe17N3", "space_group": "R-3m", "property": "magnetocrystalline anisotropy and orbital moments", "method": {"name": "r²SCAN with spin–orbit coupling, in the projected form, by second variation, summed by tetrahedra, without the spins' canting", "program": "dft", "known_error": "On 20 ferromagnetic metals in our tests, given their measured structures and orders, it had the measured easy direction for 16 and the anisotropy constant within a factor of two for 10, but another order can reverse its sign. r²SCAN has no unique form for spins that can tilt. On 60 random magnets with small cells, in the DFT code but with smearing, older PAW data and coarser k-meshes, the spin–orbit part in its multicollinear form, which we trust less, differed from the projected form's by a median of 21%, and had the other sign for 6."}, "notes": ["The anisotropy is for 0 K, and includes the dipolar energy. We haven't tested the orbital moments against measurements.", "The remaining notes are on the crystal's structure and ground state.", "r²SCAN leaves the 4f electron of trivalent Ce at the Fermi level, which can make an insulator a metal. A partly filled 4f shell has several states in r²SCAN, and a calculation can end in one that is up to 0.1 eV per atom above the lowest.", "r²SCAN can give a metal moments that are too large, or that the real one lacks, and can choose the wrong order.", "r²SCAN puts the magnetic metals Cr, Fe and Co too low in energy beside many of their compounds, so this crystal's energy above the hull may be too high."], "caution": "Some of these results are doubtful; see the notes after them.", "values": {"anisotropy_constant_MJ_per_m3": 0.24, "anisotropy_energy_meV_per_magnetic_atom": 0.022, "easy_axis": "c", "direction_is_clear_of_the_k_point_error": false, "spin_magnetisation_T": 1.81, "orbital_moments_μB": {"spins along c": {"Ce": -0.218, "Fe1": 0.041, "Fe2": 0.04, "Fe3": 0.04, "Fe4": 0.051, "N": 0.002}, "spins along a": {"Ce": -0.247, "Fe1": 0.044, "Fe2": 0.042, "Fe3": 0.041, "Fe4": 0.04, "N": 0.003}}}, "structure": {"cell": {"a": 8.753, "c": 12.635}, "sites": [["Ce", "6c", 0, 0, 0.3427], ["Fe", "6c", 0, 0, 0.0954], ["Fe", "9d", 0.5, 0, 0.5], ["Fe", "18f", 0.2814, 0, 0], ["Fe", "18h", 0.1619, 0.8381, 0.18], ["N", "9e", 0.5, 0, 0]], "relaxed_in": "r²SCAN", "starting_structure": "a calculated one from the Materials Project"}, "ground_state": {"method": "r²SCAN", "program": "dft", "energy_above_hull_meV_per_atom": 105, "magnetic_order": "ferrimagnetic"}, "notes_on_the_results": {"notes": ["In the calculated order, spins are parallel out to 2.74 Å, and opposed in all of the Ce–Fe1 pairs at 3.12 Å and in all of the Ce–Fe3 pairs at 3.17 Å. An element's sites are numbered as they come in the structure. The real crystal's pattern can be another.", "Spin–orbit coupling is added to the collinear state by second variation. In r²SCAN the spin moments within atomic spheres are Ce −0.69, Fe1 3.03, Fe2 2.87, Fe3 2.59, Fe4 2.66, N 0.05 μB. The magnetic atoms are taken to be those of Ce, Fe1, Fe2, Fe3 and Fe4.", "The easy axis comes out as c. Spins at right angles to it, along a, cost 0.0218 meV per magnetic atom more, so K = 0.237 MJ/m³, to within about 0.119 from the k-points and how they are summed. K is too near its error, so which direction is easier isn't settled.", "In meV per magnetic atom, the energy along a less that along c is made of −0.0084 from spin–orbit coupling in second variation with smearing, +0.0219 from removing the smearing and +0.0083 from the dipolar fields between the atoms (without a sample's shape). Half the change in each element's spin–orbit energy is Ce +0.0286, Fe −0.0410, N −0.0002. That splits what two elements cause together equally between them, and would add up to the first part if second order were exact. The shares leave out what removing the smearing adds, so they are at best a rough guide to which element causes the anisotropy.", "Orbital moments are means over a site's atoms, projected on orthogonalised (Löwdin) atomic orbitals, in second variation, and positive where parallel to the atom's spin.", "The anisotropy field 2|K|/M would be 0.329 T and the hardness 0.30, but no field, magnetic hardness or energy product is given as a value, since K's sign isn't settled.", "The elements' parts nearly cancel, so second variation may be far off a self-consistent result.", "The dipolar part is summed over the spin density of the run without spin–orbit coupling. It leaves out each atom's field on itself, taking an atom to be all the points that lie nearest to it. With touching spheres as the atoms, it would be +0.0089 meV per magnetic atom, in place of +0.0083.", "In its projected form, r²SCAN sees the spin density only along the direction that is being tested, so a tilt of the spins away from that direction has no exchange field. Symmetry lets the spins cant when they lie along some of these directions. The projected form leaves out the energy of that canting, which can exceed the whole anisotropy, and reverse its sign.", "By the DFT code's own check, second variation's spin–orbit part may be off even in sign, through terms of higher order in the coupling or too coarse a k-mesh.", "The finest k-mesh has 4,725 points. The directions' energies are summed on it by tetrahedra, which have no smearing but converge more slowly with the k-mesh. The density, the spin and orbital moments and the elements' shares have a Gaussian smearing of 0.1 eV. The PAW data and the cutoff, of 561 eV, are the defaults of the DFT code."]}, "run_times": {"this_property": ["r²SCAN single point (22 atoms, 175 k-points, spin-polarised): 72 s on 8 vCPUs (Intel Xeon).", "NumPy and SciPy, dipolar sum over the spin density: 17 s on 8 vCPUs (Intel Xeon).", "r²SCAN single point with force-theorem magnetic anisotropy, continued from the converged state, 2 runs (22 atoms, 175 k-points, spin-polarised): 10 min (1,400-point k-mesh for the non-self-consistent bands) and 23 min (4,725-point k-mesh for the non-self-consistent bands) on 8 vCPUs (Intel Xeon).", "Together these used 4.6 vCPU-hours."]}}